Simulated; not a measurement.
{"formula": "Ru3GaAl2", "space_group": "Cmmm", "property": "relaxed structure and formation energy", "method": {"name": "r²SCAN", "program": "dft", "known_error": "On alloys and other crystals with few anions or none in our tests, it missed measured formation enthalpies by 0.05 eV per atom and volumes by 1.5% on average. Its competing phases and elements may have used one too. Put on one zero, their energies agreed within 0.13 meV per atom in nine of ten, but about one magnetic run in fifty ended in another state."}, "notes": ["A learned potential took the relaxation's first steps, and DFT finished it. No distortion of lower symmetry was looked for, except any that an order of spins or orbitals brings, so the crystal may be unstable against one.", "The hull is built from a list of measured and predicted phases of these elements, in the same method. Most of those were relaxed by a learned potential and then loosely by DFT, which in a few left the potential's cell as it was.", "In our tests the cohesive energies of 22 transition metals missed by 0.4 eV per atom on average, and a compound carries its elements' errors in proportion.", "The states at the Fermi level are averaged over about 0.1 eV.", "A label such as Ru1 counts that element's sites, in the structure's order.", "The formation energy is relative to hcp Ru, α-Ga and fcc Al.", "Our list of phases has no other structure of this formula, so none was compared."], "structure": {"cell": {"a": 4.221, "b": 12.676, "c": 2.989}, "sites": [["Ru", "2a", 0, 0, 0], ["Ru", "4i", 0, 0.3343, 0], ["Ga", "2c", 0.5, 0, 0.5], ["Al", "4j", 0, 0.1686, 0.5]], "relaxed_in": "r²SCAN", "before_relaxation": {"source": "a calculated one from the Alexandria database", "space_group": "Cmmm", "cell": {"a": 4.259, "b": 12.793, "c": 3.014}, "sites": [["Ru", "2a", 0, 0, 0], ["Ru", "4i", 0, 0.3341, 0], ["Ga", "2c", 0.5, 0, 0.5], ["Al", "4j", 0, 0.1688, 0.5]]}}, "values": {"formation_energy_eV_per_atom": -0.59, "energy_above_hull_meV_per_atom": 0, "cohesive_energy_eV_per_atom": 5.41, "band_gap_eV": 0.0, "states_at_fermi_level_per_eV_per_atom": 0.81, "unenhanced_sommerfeld_coefficient_mJ_per_K2_per_mol_of_atoms": 1.91, "density_g_per_cm3": 8.87, "volume_Å3_per_atom": 13.33, "magnetic_order": "none", "dimensions_of_bonding": 3, "is_polar": false, "nearest_neighbours_Å": {"Ru–Al": 2.58, "Ru–Ga": 2.58}, "neighbours": {"Ru1": "4 Ga at 2.59 Å, 4 Al at 2.61 Å and 6 Ru (4 at 2.98 and 2 at 2.99 Å)", "Ru2": "2 Ga at 2.58 Å, 6 Al (2 at 2.58 and 4 at 2.59 Å) and 6 Ru (2 at 2.98, 2 at 2.99 and 2 at 3.00 Å)", "Ga": "8 Ru (4 at 2.58 and 4 at 2.59 Å), 2 Ga at 2.99 Å and 4 Al at 3.00 Å", "Al": "8 Ru (2 at 2.58, 4 at 2.59 and 2 at 2.61 Å), 4 Al (2 at 2.95 and 2 at 2.99 Å) and 2 Ga at 3.00 Å"}, "lowest_mixture_of_other_formulas": [{"formula": "Ru4GaAl3", "space_group": "Pmmm", "share_of_atoms": 0.8, "formation_energy_eV_per_atom": -0.62, "structure_is_from": "Alexandria"}, {"formula": "Ru3Ga2Al", "space_group": "Cmmm", "share_of_atoms": 0.2, "formation_energy_eV_per_atom": -0.46, "structure_is_from": "Alexandria"}], "energy_above_that_mixture_meV_per_atom": -2}, "notes_on_the_results": {"notes": ["The relaxed crystal is itself among the listed phases, one from Alexandria.", "No lower state came from starting with parallel or opposed spins. The first, coarse run had moments, which died in the relaxation."]}, "run_times": {"relaxation_and_ground_state": ["The learned potential PET-MAD, first guess at the structure, which DFT may not use (6 atoms): 21 s on 4 vCPUs (AMD EPYC).", "r²SCAN single point, 12 runs: from 6 s (6 atoms, 384 k-points, light settings) to 22 s (12 atoms, 192 k-points, spin-polarised, light settings) on 4 vCPUs (AMD EPYC), summing to 2.5 min.", "r²SCAN relaxation, 2 runs (6 atoms, 486 k-points, spin-polarised): 10 s (4 steps) and 12 s (6 steps) on 16 vCPUs (AMD EPYC).", "r²SCAN single point with band energies (6 atoms, 560 k-points, bands at 432 k-points): 8 s on 16 vCPUs (AMD EPYC).", "Together these used 19 vCPU-minutes."]}}